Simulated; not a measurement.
{"formula": "Ba2TiSi2O8", "space_group": "P4bm", "property": "core-level shift in X-ray photoemission", "of": {"line": "Si 2p", "reference": "silicon, in space group 227"}, "method": {"name": "r²SCAN without spin–orbit coupling, with a core electron taken out of one atom in a supercell of 52 atoms, and the valence electrons relaxed (ΔSCF). Our own script subtracts the reference crystal's result", "program": "VASP 6.6.1, with our DFT code and pydefect 0.10.1 for a charged supercell's images", "known_error": "In our tests on 16 lines of oxides with a gap, 11 shifts were 0.4 to 1.5 eV above the measured ones, by 1.1 on average, and the others, which were Ti's and those of the narrow-gap Bi₂O₂Se, were up to 0.8 below them."}, "notes": ["The hole leaves the supercell charged. The screening part includes a correction of +0.72 eV for its periodic images, with the electrons' permittivity of 3.1 to 3.2 that our DFT code gives in r²SCAN.", "Where Si is bonded to oxygen or fluorine, as here, its line is less sure than usual. In our tests on oxides, a second code's shifts differed from VASP's by 0.3 to 0.5 eV.", "Counted from the valence band's top, as the known error's measurements of such crystals are too, a shift tells as much of that top as of the atom's charge. Counted from the Fermi level, as most spectra are, the line would lie higher by up to that top's real distance from the conduction band. The top is r²SCAN's, whose error differs between kinds of state, so a small shift between two crystals with unlike tops may be the functional's.", "The reference is counted from its valence band's top, so the shift is higher than it would be from its Fermi level, by up to its gap. The reference's hole is corrected for its periodic images, and that is subtracted with it.", "A positive shift is a higher binding energy than the reference's. The initial-state part is from the level's depth in the ground state, and the screening part is positive where the hole is screened less well than in the reference. Satellites, vibrations and surfaces are left out.", "The level's depth is from the crystal's own cell, and the screening part from two runs of the supercell with the same settings, with the hole and without. There the hole's atom is a species of its own, and the others may have softer PAW files.", "The reference was calculated at its measured structure.", "The remaining notes are on the crystal's structure and ground state.", "In a wide-gap oxide of Ti, V, Nb, Ta, Mo or W, the gap in r²SCAN is typically 0 to 15% below the measured edge of absorption, by our tests."], "structure": {"cell": {"a": 8.552, "c": 5.214}, "sites": [["Ba", "4c", 0.1731, 0.6731, 0], ["Ti", "2a", 0, 0, 0.4596], ["Si", "4c", 0.3719, 0.8719, 0.4831], ["O", "2a", 0, 0, 0.7833], ["O", "2b", 0.5, 0, 0.3673], ["O", "4c", 0.3736, 0.8736, 0.7884], ["O", "8d", 0.0772, 0.2073, 0.3518]], "relaxed_in": "r²SCAN", "starting_structure": "a measured one from the Crystallography Open Database"}, "values": {"binding_energy_from_the_valence_band_top_eV": 98.99, "binding_energy_shift_eV": 0.2, "initial_state_part_eV": -1.93, "screening_part_eV": 2.14, "counted_from": "the valence band's top", "reference_counted_from": "the valence band's top"}, "ground_state": {"method": "r²SCAN", "program": "our DFT code", "energy_above_hull_meV_per_atom": 0, "magnetic_order": "none"}, "run_times": {"this_property": ["Our DFT code, r²SCAN DFPT permittivity and Born charges with their ground state (26 atoms, 24 k-points, further k-points of its own for the field's response): 20 s on 16 vCPUs (AMD EPYC).", "Our DFT code, r²SCAN DFPT permittivity and Born charges with their ground state (2 atoms, 9×9×9 k-mesh, 9×9×9 k-mesh for the density and further k-points of its own for the field's response): 3 s on 4 vCPUs (AMD EPYC).", "pydefect, image-charge correction, 2 runs: 2 s each on 4 vCPUs.", "Its runs, timed or not, include those on its reference."]}}